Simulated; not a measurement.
{"series": "Films of WB (space group Cmcm) with diffuse faces", "what_changes": "the face and the current's direction", "about": "These values are gathered from the members' own records, and the series may have further members that aren't given here. A pair of members is compared in the methods that have both. The methods disagree on it if two put it in opposite orders, each by more than any stated margin, and it's otherwise too close to tell if one is within that margin. Signs are counted likewise. A percentage is null where the mean size is within the margin. Agreement between methods doesn't show that they're right.", "quantities": [{"quantity": "the resistivity at 10 nm and 295 K, in µΩ cm", "methods_and_checks": ["Plane-wave PAW DFT, on perfect crystals, each at its functional's own 0 K lattice. Each film or square line is a flawless single crystal at 295 K, with the bulk's bands, and with walls that are assumed to scatter every electron diffusely. Grain boundaries, liners, surface states and confinement are left out, so the narrowest widths only show that model's limit. It's solved in the relaxation-time approximation, in which each state takes the transport time of the nearest patch of the Fermi surface in the bulk's full Boltzmann solution for scattering by phonons. A mean is over 192 evenly spread orientations, as for long grains in series. This model passed its lab check on elemental metals' films. With diffuse faces the main method differed from 16 measured rises in resistivity of thin single-crystal films, of 6 elemental metals and nearly all from one laboratory, by 39% on average (12 too low), where our limit for passing is 50%, and gave about half of the one magnet's. It differed from 12 less certain values by a factor of 1.5 on average. An earlier study of this model missed a stricter limit on more films. Lines are unchecked. No compound has a firm check. The indices count a conventional cell whose a, b and c are 3.16, 8.46 and 3.10 Å."], "members": [{"member": "(001), with the current along [100]", "r²SCAN": 22.9, "PBEsol": 21.8, "RPBE": 24.5, "r²SCAN with spin–orbit coupling": 25.7}, {"member": "(001), with the current at right angles to [100]", "r²SCAN": 17.3, "PBEsol": 17.1, "RPBE": 18.9, "r²SCAN with spin–orbit coupling": 18.9}, {"member": "(100), with the current along [001]", "r²SCAN": 13.8, "PBEsol": 14.2, "RPBE": 15.6, "r²SCAN with spin–orbit coupling": 14.9}, {"member": "(100), with the current at right angles to [001]", "r²SCAN": 15.1, "PBEsol": 15.0, "RPBE": 16.7, "r²SCAN with spin–orbit coupling": 16.7}, {"member": "(010), with the current along [001]", "r²SCAN": 13.6, "PBEsol": 14.0, "RPBE": 15.5, "r²SCAN with spin–orbit coupling": 14.8}, {"member": "(010), with the current at right angles to [001]", "r²SCAN": 20.9, "PBEsol": 20.1, "RPBE": 22.7, "r²SCAN with spin–orbit coupling": 23.5}, {"member": "(110), with the current along [001]", "r²SCAN": 13.9, "PBEsol": 14.3, "RPBE": 15.7, "r²SCAN with spin–orbit coupling": 15.0}, {"member": "(110), with the current at right angles to [001]", "r²SCAN": 16.4, "PBEsol": 16.3, "RPBE": 18.1, "r²SCAN with spin–orbit coupling": 18.1}, {"member": "(101), with the current along [10-1]", "r²SCAN": 16.7, "PBEsol": 16.5, "RPBE": 18.5, "r²SCAN with spin–orbit coupling": 18.5}, {"member": "(101), with the current at right angles to [10-1]", "r²SCAN": 16.1, "PBEsol": 15.9, "RPBE": 17.7, "r²SCAN with spin–orbit coupling": 17.6}, {"member": "(011), with the current along [100]", "r²SCAN": 22.6, "PBEsol": 21.5, "RPBE": 24.2, "r²SCAN with spin–orbit coupling": 25.3}, {"member": "(011), with the current at right angles to [100]", "r²SCAN": 15.8, "PBEsol": 15.7, "RPBE": 17.5, "r²SCAN with spin–orbit coupling": 17.4}, {"member": "(111), with the current along [10-1]", "r²SCAN": 16.8, "PBEsol": 16.6, "RPBE": 18.6, "r²SCAN with spin–orbit coupling": 18.6}, {"member": "(111), with the current at right angles to [10-1]", "r²SCAN": 16.0, "PBEsol": 15.9, "RPBE": 17.6, "r²SCAN with spin–orbit coupling": 17.6}], "agreement": {"margin": 0.2, "all methods": {"on_each_member's_sign": {"agree": 14, "disagree": 0}, "on_each_pair's_order": {"agree": 83, "disagree": 0, "too_close_to_tell": 8}}, "PBEsol against r²SCAN": {"on_each_member's_sign": {"agree": 14, "disagree": 0}, "on_each_pair's_order": {"agree": 84, "disagree": 0, "too_close_to_tell": 7}, "mean_difference": -0.214, "mean_absolute_difference_as_percent_of_the_mean_size": 2.3, "mean_absolute_difference_in_changes_between_members_as_percent_of_their_mean_size": 15.9}, "RPBE against r²SCAN": {"on_each_member's_sign": {"agree": 14, "disagree": 0}, "on_each_pair's_order": {"agree": 84, "disagree": 0, "too_close_to_tell": 7}, "mean_difference": 1.71, "mean_absolute_difference_as_percent_of_the_mean_size": 10.0, "mean_absolute_difference_in_changes_between_members_as_percent_of_their_mean_size": 3.6}, "r²SCAN with spin–orbit coupling against r²SCAN": {"on_each_member's_sign": {"agree": 14, "disagree": 0}, "on_each_pair's_order": {"agree": 84, "disagree": 0, "too_close_to_tell": 7}, "mean_difference": 1.76, "mean_absolute_difference_as_percent_of_the_mean_size": 10.4, "mean_absolute_difference_in_changes_between_members_as_percent_of_their_mean_size": 18.4}}}]}